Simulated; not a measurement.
{"formula": "La2NiCu", "space_group": "P2_1/m", "property": "relaxed structure and formation energy", "method": {"name": "r²SCAN", "program": "dft", "known_error": "On alloys and other crystals with few anions or none in our tests, it missed measured formation enthalpies by 0.05 eV per atom and volumes by 1.5% on average. Its competing phases and elements may have used any of our builds. Put on one zero, their energies agreed within 0.13 meV per atom in nine of ten, but about one magnetic run in fifty ended in another state."}, "notes": ["A learned potential took the relaxation's first steps, and DFT finished it. No distortion of lower symmetry was looked for, except any that an order of spins or orbitals brings, so the crystal may be unstable against one.", "The hull is built from a list of measured and predicted phases of these elements, in the same method. Most of those were relaxed by a learned potential and then loosely by DFT, which in a few left the potential's cell as it was.", "In our tests the cohesive energies of 22 transition metals missed by 0.4 eV per atom on average, and a compound carries its elements' errors in proportion.", "The states at the Fermi level are averaged over about 0.1 eV.", "A label such as La1 counts that element's sites, in the structure's order.", "The formation energy is relative to double hcp La, ferromagnetic fcc Ni and fcc Cu."], "values": {"formation_energy_eV_per_atom": -0.207, "energy_above_hull_meV_per_atom": 11, "cohesive_energy_eV_per_atom": 4.31, "band_gap_eV": 0.0, "states_at_fermi_level_per_eV_per_atom": 0.97, "unenhanced_sommerfeld_coefficient_mJ_per_K2_per_mol_of_atoms": 2.29, "density_g_per_cm3": 6.89, "volume_Å3_per_atom": 24.09, "magnetic_order": "none", "dimensions_of_bonding": 3, "is_polar": false, "nearest_neighbours_Å": {"Ni–Cu": 2.65, "La–Ni": 2.85}, "neighbours": {"La1": "4 Ni (1 at 2.89, 2 at 3.04 and 1 at 3.52 Å), 3 Cu (1 at 2.99 and 2 at 3.04 Å) and 8 La at 3.74 to 3.94 Å", "La2": "3 Ni (1 at 2.85 and 2 at 3.05 Å), 4 Cu (1 at 3.00, 2 at 3.05 and 1 at 3.33 Å) and 8 La at 3.69 to 4.05 Å", "Ni": "2 Cu at 2.65 Å and 7 La (6 at 2.85 to 3.05 and 1 at 3.52 Å)", "Cu": "2 Ni at 2.65 Å (115° apart) and 7 La at 2.99 to 3.33 Å"}, "lowest_mixture_of_other_formulas": [{"formula": "LaCu2", "space_group": "P6/mmm", "share_of_atoms": 0.375, "formation_energy_eV_per_atom": -0.195, "structure_is_from": "the Materials Project"}, {"formula": "LaNi", "space_group": "Cmcm", "share_of_atoms": 0.312, "formation_energy_eV_per_atom": -0.264, "structure_is_from": "the Materials Project"}, {"formula": "La7Ni3", "space_group": "P6_3mc", "share_of_atoms": 0.312, "formation_energy_eV_per_atom": -0.2, "structure_is_from": "the Materials Project"}], "energy_above_that_mixture_meV_per_atom": 11}, "structure": {"cell": {"a": 5.973, "b": 4.456, "c": 7.67, "beta": 109.26}, "sites": [["La", "2e", 0.2288, 0.25, 0.4384], ["La", "2e", 0.2388, 0.25, 0.9283], ["Ni", "2e", 0.6051, 0.25, 0.2784], ["Cu", "2e", 0.648, 0.25, 0.7839]], "relaxed_in": "r²SCAN", "before_relaxation": {"source": "a calculated one from the Alexandria database", "space_group": "P2_1/m", "cell": {"a": 5.854, "b": 4.524, "c": 7.74, "beta": 109.07}, "sites": [["La", "2e", 0.2237, 0.25, 0.4364], ["La", "2e", 0.2344, 0.25, 0.9297], ["Ni", "2e", 0.6163, 0.25, 0.2809], ["Cu", "2e", 0.6469, 0.25, 0.7831]]}}, "notes_on_the_results": {"notes": ["Another structure of this formula, one built by analogy with a form of Er₂NiCu, in space group Amm2, lies 7 meV per atom above the crystal.", "The relaxed crystal is itself among the listed phases, one from Alexandria.", "No lower state came from starting with parallel or opposed spins."]}, "run_times": {"relaxation_and_ground_state": ["The learned potential PET-OMat, first guess at the structure, which DFT may not use (8 atoms): 7 s on 4 vCPUs (AMD EPYC).", "r²SCAN single point, 15 runs (8 atoms): from 15 s (160 k-points, light settings) to 80 s (160 k-points, spin-polarised, light settings) on 4 vCPUs, summing to 11 min.", "r²SCAN single point, 3 runs: from 14 s (8 atoms, 480 k-points) to 35 s (16 atoms, 100 k-points, spin-polarised, light settings) on 16 vCPUs, summing to 75 s.", "r²SCAN relaxation (8 atoms, 210 k-points, 7 steps): 21 s on 16 vCPUs (AMD EPYC).", "r²SCAN single point with band energies (8 atoms, 240 k-points, bands at 324 k-points): 18 s on 16 vCPUs (AMD EPYC).", "Together these used 74 vCPU-minutes."]}}